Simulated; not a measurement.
{"formula": "ScGe2TaO8", "space_group": "I-4m2", "property": "Seebeck coefficient against doping and temperature", "of": {"carriers": "holes"}, "method": {"name": "Boltzmann equation at a constant relaxation time, on r²SCAN's bands with spin–orbit coupling", "program": "The DFT code and BoltzTraP2 26.3.1", "known_error": "In our only tests with gaps over 1 eV in r²SCAN, on three oxides and TiCoSb, whose gaps reach 2.2 eV, it fell short of all 14 measured coefficients, typically by a third."}, "notes": ["BoltzTraP2 interpolated the bands from 136 k-points that symmetry leaves distinct, and misses further points near the edges by about 1 meV.", "Each mass is that of one parabolic band with as many holes and the same conductivity or Seebeck coefficient.", "The values without an axis are for grains of all orientations side by side.", "While one sign of carrier conducts, the coefficient depends on how the relaxation time changes with energy, and not on its length. The second set of values has scattering in proportion to the density of states, which in doped crystals missed measurements by more, nearly always falling short, and sometimes had the wrong sign.", "Doping only moves the Fermi level in the static crystal's bands, which is crude at 10²¹ per cm³. Phonon drag and polarons are left out, and whether the crystal can be so doped or so heated isn't calculated.", "The remaining notes are on the crystal's structure and ground state.", "In a wide-gap oxide of Ti, V, Nb, Ta, Mo or W, the gap in r²SCAN is typically 0 to 15% below the measured edge of absorption, by our tests."], "caution": "Some of these results are doubtful; see the notes after them.", "structure": {"cell": {"a": 6.572, "c": 6.209}, "sites": [["Sc", "2a", 0, 0, 0], ["Ge", "2b", 0, 0, 0.5], ["Ge", "2c", 0, 0.5, 0.25], ["Ta", "2d", 0, 0.5, 0.75], ["O", "8i", 0.1965, 0, 0.3125], ["O", "8i", 0.3163, 0, 0.9526]], "relaxed_in": "r²SCAN", "starting_structure": "a calculated one from the Alexandria database"}, "values": {"net_doping_per_cm3": [1e+18, 1e+19, 1e+20, 1e+21], "seebeck_coefficient_microvolt_per_K": {"300 K": [690, 492, 299, 143], "600 K": [810, 612, 415, 229], "900 K": [865, 667, 469, 275]}, "seebeck_coefficient_with_scattering_by_density_of_states_microvolt_per_K": {"300 K": [619, 421, 226, 66], "600 K": [722, 523, 327, 146], "900 K": [788, 590, 393, 204]}, "seebeck_coefficient_by_axis_microvolt_per_K": {"a": {"300 K": [683, 485, 292, 136], "600 K": [801, 602, 406, 220], "900 K": [855, 657, 459, 265]}, "c": {"300 K": [731, 533, 338, 172], "600 K": [848, 649, 452, 260], "900 K": [894, 696, 498, 301]}}, "conductivity_over_relaxation_time_1e18_per_ohm_m_s": {"300 K": [0.0091, 0.091, 0.9, 8.4], "600 K": [0.0078, 0.078, 0.78, 7.4], "900 K": [0.0066, 0.066, 0.66, 6.4]}, "conductivity_over_relaxation_time_by_axis_1e18_per_ohm_m_s": {"a": {"300 K": [0.012, 0.12, 1.1, 10], "600 K": [0.0092, 0.092, 0.91, 8.6], "900 K": [0.0075, 0.075, 0.75, 7.2]}, "c": {"300 K": [0.0041, 0.042, 0.43, 4.9], "600 K": [0.0049, 0.049, 0.5, 5.1], "900 K": [0.0049, 0.049, 0.49, 4.9]}}, "fermi_level_below_the_valence_band_top_eV": {"300 K": [-0.14, -0.08, -0.02, 0.07], "600 K": [-0.35, -0.23, -0.11, 0.02], "900 K": [-0.59, -0.41, -0.23, -0.04]}, "conductivity_mass_in_electron_masses": {"300 K": [3.1, 3.1, 3.1, 3.3], "600 K": [3.6, 3.6, 3.6, 3.8], "900 K": [4.2, 4.2, 4.3, 4.4]}, "seebeck_mass_in_electron_masses": {"300 K": [4.6, 4.6, 4.7, 5.7], "600 K": [5.8, 5.8, 5.9, 6.2], "900 K": [5.9, 5.9, 5.9, 6.0]}, "highest_power_factor_over_relaxation_time_1e10_W_per_m_K2_s": {"300 K": 17, "600 K": 39, "900 K": 48}, "doping_at_that_power_factor_per_cm3": {"300 K": 1e+21, "600 K": 1e+21, "900 K": 1e+21}, "seebeck_coefficient_at_that_power_factor_microvolt_per_K": {"300 K": 143, "600 K": 229, "900 K": 275}, "gap_of_these_bands_eV": 4.33}, "ground_state": {"method": "r²SCAN", "program": "dft", "energy_above_hull_meV_per_atom": 76, "magnetic_order": "none"}, "notes_on_the_results": {"notes": ["The bands have a gap of 4.33 eV, against a gap of 4.36 eV without spin–orbit coupling.", "Within 0.3 eV of their top, the valence bands have maxima at Γ (one valley), at the zone-boundary point k = (0.5, 0, 0.5) (4 valleys, 0.08 eV lower), at a point near k = (0.3, 0, 0.35) (8 valleys, 0.17 eV lower) and at Γ (one valley, 0.22 eV lower). Here k is in the reciprocal axes of the conventional cell. Valleys with a barrier of under 15 meV between them count as one.", "The highest power factor is sought among the dopings of 10¹⁷ to 10²¹ per cm³ that give the coefficient the carriers' own sign, and leave the Fermi level within 0.5 eV of the gap. At 300, 600 and 900 K it is still rising at one of those limits."]}, "run_times": {"this_property": ["r²SCAN+SOC single point with band energies, 2 runs (12 atoms, 4×4×4 k-mesh): 14 s (bands at 36 k-points) and 48 s (bands at 136 k-points) on 16 vCPUs (Intel Xeon).", "r²SCAN+SOC single point with band energies (12 atoms, 4×4×4 k-mesh, bands at 4 k-points): 22 s on 4 vCPUs (Intel Xeon).", "BoltzTraP2, band interpolation and Boltzmann transport (12 atoms, 24 bands, 136 irreducible k-points): 15 s on 4 vCPUs (Intel Xeon).", "BoltzTraP2, band interpolation and search for valleys (12 atoms, 24 bands, 136 irreducible k-points): 3 s on 4 vCPUs (Intel Xeon).", "Together these used 19 vCPU-minutes."]}}